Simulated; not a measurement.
{"material": "amorphous SiO₂/largely crystalline HfO₂ with an oxide layer of Nb, at 10.9×10¹⁴ cations/cm²", "family": "thinner and thicker dipole layers between amorphous silica and largely crystalline hafnia", "design": {"dopant": "Nb", "codopant": null, "share": 50, "cations": 12}, "added_cations_1e14_per_cm2": {"Nb": 10.88}, "method": "Learned potentials made this structure. NEP89 quenched the two films, and PET-MAD relaxed them, and then, with every mass set to 25 u, melted the middle of the stack at 5000 K, held it at 3200 K for 4.5 ps, cooled it to 1400 K in 9 ps and then to 100 K, and relaxed it. r²SCAN at 500 eV (PAW, Γ point, dipole correction) then relaxed it for up to 12 steps, towards 0.12 eV/Å. Atoms tagged 0 stayed where the potentials put them, and those tagged 2 moved as one body. The undoped stacks' and crystalline oxides' values were calculated beforehand in the DFT code, with the same PAW files. A threshold shift is the vacuum step of a blank, which is the same stack with a layer of HfO₂, less this stack's. The blank's layer has as many cations as this one. What HSE06 adds to the blank is taken from a blank with eight. No cell was tested for whether bonds still join the silica to the hafnia.", "check_against_measurements": "At this dose the method failed its check. With La, Al and Y, mean shifts from the blank were 0.37 V off, where predicting no shift gives 0.29, though the three came out in the measured order. From the stack with no layer, which wasn't the check's zero, they were 0.20 V off. The measured values were interpolated or scaled from other doses, and the other elements and quantities are unchecked at this one. No measured shift was compared for Nb.", "limits": "There is no silicon channel, gate metal or fixed charge, and the layer was put at the interface by hand. The potentials have no explicit long-range electrostatics. PET-MAD's energies favour large dipoles more than r²SCAN's do, so it probably exaggerates differences between layers. The slab's free faces can set its gap. The melt's height is fixed by an assumed volume for each oxide, which the added thickness mostly repeats.", "note": "This is one small glass. Its step scatters from glass to glass by 0.6 to 1.2 V, depending on the layer, so only the mean of many is a prediction. A state's shares are as the DFT code divides it among the atoms, and another division would give other shares.", "zero_of_the_shifts": "The blank only adds HfO₂ to HfO₂, which should shift nothing, yet its vacuum step lies 0.41 ± 0.05 V from that of the stack with no layer, for an unknown cause. So the zero of these shifts is unsure by about that much, and those from the blank were mostly more negative than the measured ones.", "threshold_shift_of_all_cells_V": {"mean": -0.447, "standard_error": 0.063, "cells": 127, "mean_from_the_stack_with_no_layer": -0.03}, "r2SCAN": {"vacuum_step_hafnia_less_silica_eV": -1.511, "slab_gap_eV": 3.133, "highest_filled_state_shares": {"O": 0.95, "Si": 0.02, "Hf": 0.01, "Nb": 0.02}, "lowest_empty_state_shares": {"O": 0.35, "Si": 0.01, "Hf": 0.01, "Nb": 0.64}, "threshold_shift_V": 0.811, "largest_force_left_eV_per_angstrom": 0.073, "dopants": {"Nb": {"effective_coordination_number": 4.68, "oxygen_bond_angstrom": 1.925, "share_of_its_oxygens_on_Si": 0.36, "share_of_its_oxygens_on_Hf": 0.36}}, "Si_O_Si_bridges": 39, "oxygens_on_one_Si": 18, "O_O_bonds": 0}, "structure_from_the_learned_potentials": {"cell_angstrom": [10.5, 10.5, 32.0], "elements": "O O O O O O Si Si O Si Si O Si Si O O O Si O O O O O Si O Si O O O O O O Si O O Si Si Si O Si O O O O Si O O O Si O O Si Si Si O Si O O O Si O Si O O O Si O O O Si O O O Hf O Hf O O Hf O O O O O Hf Hf O O O O O O Hf O Hf O O O O Hf O O O O O O Hf Hf Hf Hf O O Hf O O O Hf Hf O O O Hf O O O Hf Hf Hf O Hf O O O Hf Hf O O Hf O O O O O Hf O O O Nb O Nb O Nb Nb O Nb O Nb O Nb O O Nb O Nb O O O O O O O O O O Nb O O O Nb O O O O Nb O O", "tags": "010010110101110000001111100001100101110110010101000011100010001111111111211221122212122212112112111122211112121122222122212122222121121112112111111111111111111111111111111111111111111111", "positions_angstrom": [[6.141, 8.973, 7.657], [0.35, 5.552, 12.27], [9.391, 1.949, 9.417], [10.166, 5.298, 6.611], [0.967, 7.652, 10.122], [6.963, 2.756, 8.77], [8.344, 3.184, 9.516], [8.356, 1.843, 15.664], [1.742, 6.793, 5.839], [3.524, 10.194, 10.731], [8.683, 5.002, 7.217], [7.857, 9.18, 12.02], [6.385, 3.533, 11.616], [5.815, 5.999, 16.141], [5.403, 3.307, 6.812], [3.148, 7.397, 8.016], [1.824, 9.548, 8.34], [3.17, 6.574, 6.611], [3.683, 3.306, 8.79], [4.172, 9.455, 9.406], [5.874, 7.913, 13.015], [6.483, 3.219, 13.179], [8.24, 6.634, 12.108], [3.663, 2.745, 10.316], [3.759, 5.933, 10.756], [0.199, 6.823, 6.361], [8.494, 9.266, 6.933], [4.538, 7.1, 5.883], [6.724, 8.22, 5.362], [3.185, 1.214, 10.334], [2.622, 8.494, 19.359], [7.877, 6.436, 6.996], [0.592, 8.653, 8.927], [4.351, 6.379, 15.574], [10.077, 9.801, 9.41], [9.06, 0.429, 9.9], [1.337, 8.253, 11.573], [4.888, 9.182, 13.28], [7.638, 0.006, 9.171], [7.055, 7.781, 11.866], [6.661, 7.777, 19.682], [3.407, 5.007, 6.863], [8.854, 4.558, 8.791], [2.334, 7.259, 12.3], [5.357, 8.448, 6.3], [7.883, 3.264, 11.058], [4.016, 9.436, 6.642], [5.672, 5.449, 17.652], [8.147, 7.855, 6.151], [7.968, 3.675, 6.532], [6.979, 1.038, 6.824], [7.304, 10.127, 7.645], [2.86, 5.842, 15.231], [5.305, 5.995, 10.245], [2.33, 9.188, 16.891], [4.506, 4.257, 7.778], [0.11, 7.644, 7.763], [5.345, 5.358, 8.692], [10.42, 8.401, 16.425], [3.329, 9.028, 8.091], [9.567, 7.525, 5.383], [6.842, 2.643, 7.16], [5.533, 10.329, 14.289], [6.746, 2.101, 15.519], [4.621, 9.989, 11.887], [6.001, 3.313, 14.691], [5.147, 2.706, 10.983], [2.07, 9.662, 11.313], [6.205, 7.367, 10.487], [9.722, 6.645, 12.778], [10.4, 8.145, 12.402], [2.611, 3.635, 11.212], [10.349, 3.577, 26.636], [3.267, 9.532, 20.953], [10.277, 7.728, 22.804], [10.347, 10.267, 25.111], [5.097, 9.149, 24.824], [6.856, 5.187, 22.931], [5.133, 6.393, 22.468], [5.097, 6.427, 24.624], [5.098, 3.897, 24.814], [6.845, 3.578, 26.634], [0.419, 0.144, 18.528], [8.597, 9.152, 24.818], [5.001, 1.523, 22.481], [6.847, 5.016, 25.104], [10.35, 6.383, 26.576], [10.345, 1.134, 26.588], [6.803, 2.493, 22.706], [1.596, 9.147, 24.819], [8.631, 5.532, 20.911], [3.345, 5.649, 22.966], [1.596, 7.675, 26.208], [1.514, 0.16, 20.988], [1.512, 6.482, 22.497], [8.598, 3.902, 24.822], [8.672, 2.896, 21.08], [4.668, 8.126, 21.548], [3.433, 5.659, 18.77], [6.55, 9.069, 21.365], [5.105, 1.176, 24.627], [8.597, 6.43, 24.622], [3.344, 8.823, 26.638], [5.122, 0.107, 20.916], [1.909, 8.3, 21.829], [10.329, 8.207, 19.557], [6.998, 3.935, 21.262], [1.597, 2.428, 26.213], [8.568, 6.707, 22.566], [5.096, 7.676, 26.211], [9.054, 2.216, 18.683], [8.684, 6.13, 17.816], [10.349, 5.014, 25.105], [3.348, 6.38, 26.58], [1.602, 6.424, 24.622], [10.345, 8.824, 26.635], [3.347, 10.261, 25.11], [1.863, 9.05, 15.002], [6.846, 6.384, 26.579], [6.848, 8.825, 26.637], [8.598, 1.182, 24.627], [1.654, 1.537, 22.537], [1.599, 3.895, 24.818], [1.339, 5.403, 20.869], [3.348, 3.575, 26.635], [3.348, 5.013, 25.105], [8.596, 7.68, 26.206], [5.099, 2.43, 26.209], [3.35, 1.133, 26.579], [8.686, 1.385, 22.464], [1.593, 1.175, 24.63], [7.01, 10.452, 22.833], [8.62, 0.667, 16.72], [6.847, 10.267, 25.112], [10.344, 4.108, 21.233], [10.302, 0.028, 23.01], [5.383, 5.257, 20.745], [8.598, 2.429, 26.213], [3.346, 2.577, 22.49], [10.443, 2.602, 22.772], [6.852, 1.135, 26.587], [3.38, 0.034, 22.914], [9.142, 0.262, 20.703], [10.481, 9.216, 21.437], [0.392, 10.049, 13.928], [2.884, 0.51, 15.194], [2.932, 5.041, 13.753], [1.277, 8.273, 18.136], [5.031, 0.335, 17.222], [2.336, 5.364, 12.03], [7.268, 4.094, 19.112], [4.844, 4.42, 19.041], [1.894, 4.652, 18.186], [8.83, 1.348, 14.186], [4.578, 0.928, 15.492], [1.321, 2.68, 17.688], [8.924, 0.443, 18.626], [9.345, 0.579, 11.501], [8.764, 7.795, 15.772], [4.489, 2.778, 14.912], [8.378, 8.869, 17.93], [5.301, 1.191, 18.957], [1.183, 6.454, 17.908], [1.663, 1.559, 19.084], [3.126, 3.384, 19.138], [6.76, 7.681, 22.806], [10.283, 5.239, 22.978], [3.373, 0.671, 19.28], [5.316, 2.77, 17.978], [9.435, 6.63, 14.406], [2.423, 4.721, 16.362], [1.113, 2.556, 20.569], [5.453, 2.658, 20.487], [6.918, 7.168, 16.037], [9.207, 10.239, 13.188], [6.077, 5.064, 11.32], [8.52, 8.31, 21.154], [8.855, 3.298, 16.307], [8.76, 4.146, 18.047], [6.978, 0.368, 19.179], [1.819, 7.03, 15.092], [6.377, 4.753, 15.255], [3.524, 8.768, 13.983], [8.402, 7.524, 19.167], [8.352, 9.14, 14.654], [10.392, 4.396, 18.953]]}, "structure_after_r2SCAN": {"cell_angstrom": [10.5, 10.5, 32.0], "elements": "O O O O O O Si Si O Si Si O Si Si O O O Si O O O O O Si O Si O O O O O O Si O O Si Si Si O Si O O O O Si O O O Si O O Si Si Si O Si O O O Si O Si O O O Si O O O Si O O O Hf O Hf O O Hf O O O O O Hf Hf O O O O O O Hf O Hf O O O O Hf O O O O O O Hf Hf Hf Hf O O Hf O O O Hf Hf O O O Hf O O O Hf Hf Hf O Hf O O O Hf Hf O O Hf O O O O O Hf O O O Nb O Nb O Nb Nb O Nb O Nb O Nb O O Nb O Nb O O O O O O O O O O Nb O O O Nb O O O O Nb O O", "tags": "010010110101110000001111100001100101110110010101000011100010001111111111211221122212122212112112111122211112121122222122212122222121121112112111111111111111111111111111111111111111111111", "positions_angstrom": [[6.141, 8.973, 7.657], [0.369, 5.469, 12.24], [9.391, 1.949, 9.417], [10.166, 5.298, 6.611], [0.981, 7.63, 10.102], [6.963, 2.756, 8.77], [8.342, 3.186, 9.515], [8.405, 1.591, 15.667], [1.742, 6.793, 5.839], [3.513, 10.157, 10.743], [8.683, 5.002, 7.217], [7.882, 9.077, 12.009], [6.358, 3.468, 11.611], [5.922, 5.765, 16.174], [5.403, 3.307, 6.812], [3.148, 7.397, 8.016], [1.824, 9.548, 8.34], [3.17, 6.574, 6.611], [3.683, 3.306, 8.79], [4.172, 9.455, 9.406], [5.896, 7.812, 12.995], [6.462, 3.045, 13.149], [8.242, 6.512, 12.1], [3.678, 2.696, 10.297], [3.718, 5.992, 10.722], [0.199, 6.823, 6.361], [8.494, 9.266, 6.933], [4.538, 7.1, 5.883], [6.724, 8.22, 5.362], [3.168, 1.175, 10.342], [2.725, 8.141, 19.313], [7.877, 6.436, 6.996], [0.592, 8.653, 8.927], [4.448, 6.16, 15.639], [10.077, 9.801, 9.41], [9.061, 0.426, 9.898], [1.325, 8.204, 11.567], [4.907, 9.074, 13.266], [7.638, 0.006, 9.171], [7.082, 7.678, 11.86], [6.781, 7.514, 19.634], [3.407, 5.007, 6.863], [8.854, 4.558, 8.791], [2.285, 7.217, 12.348], [5.357, 8.448, 6.3], [7.87, 3.3, 11.048], [4.016, 9.436, 6.642], [5.815, 5.154, 17.673], [8.147, 7.855, 6.151], [7.968, 3.675, 6.532], [6.979, 1.038, 6.824], [7.304, 10.127, 7.645], [2.965, 5.649, 15.224], [5.279, 5.957, 10.256], [2.454, 8.939, 16.892], [4.506, 4.257, 7.778], [0.11, 7.644, 7.763], [5.345, 5.358, 8.692], [10.525, 8.233, 16.358], [3.329, 9.028, 8.091], [9.567, 7.525, 5.383], [6.842, 2.643, 7.16], [5.556, 10.213, 14.275], [6.808, 1.9, 15.5], [4.602, 9.907, 11.898], [6.053, 3.118, 14.684], [5.174, 2.606, 10.925], [2.061, 9.614, 11.318], [6.24, 7.282, 10.478], [9.731, 6.542, 12.753], [10.353, 8.065, 12.344], [2.661, 3.612, 11.202], [10.468, 3.138, 26.628], [3.382, 9.121, 20.931], [10.402, 7.302, 22.798], [10.466, 9.828, 25.103], [5.217, 8.71, 24.816], [6.97, 4.749, 22.915], [5.247, 5.968, 22.465], [5.216, 5.988, 24.616], [5.217, 3.458, 24.806], [6.964, 3.139, 26.626], [0.547, -0.241, 18.499], [8.716, 8.713, 24.81], [5.122, 1.084, 22.467], [6.966, 4.577, 25.096], [10.469, 5.944, 26.568], [10.464, 0.695, 26.58], [6.912, 2.061, 22.679], [1.715, 8.708, 24.811], [8.746, 5.114, 20.888], [3.464, 5.223, 22.961], [1.716, 7.236, 26.2], [1.623, -0.258, 20.987], [1.635, 6.071, 22.5], [8.717, 3.463, 24.814], [8.792, 2.488, 21.086], [4.781, 7.71, 21.561], [3.528, 5.378, 18.686], [6.662, 8.644, 21.402], [5.224, 0.737, 24.619], [8.716, 5.991, 24.614], [3.463, 8.384, 26.63], [5.266, -0.316, 20.869], [2.027, 7.876, 21.793], [10.42, 7.869, 19.535], [7.102, 3.506, 21.232], [1.716, 1.989, 26.205], [8.69, 6.27, 22.557], [5.216, 7.237, 26.203], [9.328, 1.873, 18.708], [8.745, 5.743, 17.91], [10.468, 4.575, 25.097], [3.467, 5.942, 26.572], [1.721, 5.985, 24.614], [10.465, 8.386, 26.627], [3.466, 9.822, 25.102], [1.919, 8.861, 15.007], [6.966, 5.945, 26.571], [6.967, 8.386, 26.629], [8.717, 0.743, 24.619], [1.772, 1.107, 22.533], [1.718, 3.456, 24.81], [1.458, 5.009, 20.876], [3.468, 3.136, 26.627], [3.467, 4.574, 25.097], [8.716, 7.241, 26.198], [5.218, 1.991, 26.201], [3.469, 0.694, 26.571], [8.804, 0.978, 22.455], [1.712, 0.736, 24.622], [7.111, 10.031, 22.85], [8.651, 0.404, 16.72], [6.967, 9.828, 25.104], [10.473, 3.707, 21.215], [10.412, -0.397, 23.0], [5.513, 4.89, 20.716], [8.717, 1.99, 26.205], [3.468, 2.14, 22.506], [10.567, 2.178, 22.761], [6.971, 0.696, 26.579], [3.509, -0.401, 22.894], [9.217, -0.153, 20.687], [10.603, 8.796, 21.437], [0.46, 9.878, 13.899], [2.928, 0.325, 15.239], [3.047, 4.955, 13.701], [1.376, 8.009, 18.084], [5.103, 0.042, 17.218], [2.363, 5.323, 12.02], [7.38, 3.624, 19.09], [4.924, 4.102, 19.009], [1.996, 4.378, 18.119], [8.897, 1.149, 14.19], [4.617, 0.755, 15.526], [1.488, 2.341, 17.634], [9.055, 0.115, 18.607], [9.35, 0.52, 11.502], [8.82, 7.683, 15.754], [4.54, 2.61, 14.959], [8.515, 8.532, 17.882], [5.396, 0.863, 18.943], [1.246, 6.17, 17.864], [1.772, 1.233, 19.043], [3.198, 3.114, 19.144], [6.879, 7.239, 22.812], [10.399, 4.811, 22.968], [3.468, 0.356, 19.304], [5.333, 2.463, 17.951], [9.496, 6.517, 14.38], [2.49, 4.472, 16.285], [1.246, 2.161, 20.568], [5.532, 2.275, 20.481], [7.033, 6.934, 16.074], [9.276, 10.08, 13.145], [5.943, 4.99, 11.382], [8.634, 7.878, 21.171], [8.961, 3.01, 16.322], [8.891, 3.793, 18.07], [7.122, 0.15, 19.102], [1.92, 6.836, 15.134], [6.468, 4.55, 15.241], [3.577, 8.608, 13.993], [8.527, 7.191, 19.161], [8.391, 9.005, 14.628], [10.553, 4.06, 18.94]]}, "run_times": ["melt and quench of 2 cells with the learned potential PET-MAD, 64 runs (186 atoms): 3,165 to 6,610 s each on 4 vCPUs (AMD EPYC, Intel Xeon).", "r²SCAN relaxation, 128 runs (186 atoms): 113 to 1,153 s each on 16 vCPUs (AMD EPYC, Intel Xeon).", "HSE06 single point, 4 runs (186 atoms): 591 to 1,228 s each on 16 vCPUs (AMD EPYC, Intel Xeon)."]}